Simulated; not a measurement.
{"formula": "La2Sc2Ge2H", "space_group": "I4/mmm", "property": "plasma frequency and Fermi velocity", "method": {"name": "r²SCAN", "program": "The DFT code and BoltzTraP2 26.3.1", "known_error": "In our tests on 28 metals, its plasma frequencies missed the measured ones by 13% in the median and were mostly too high, most of all in the magnets Fe and FeSn, at 1.7 and 2.6 times the measured."}, "notes": ["BoltzTraP2 interpolated the bands from 335 irreducible k-points. The sums over the Fermi surface are at 300 K, without spin–orbit coupling. The plasma frequency is Drude's, unscreened. All electrons are taken to have one mean free path λ, which isn't calculated. Correlations that make electrons heavier are left out.", "These are the figures of the magnetic order that is given, and can change much with that order.", "The remaining notes are on the crystal's structure and ground state.", "r²SCAN can give a metal moments that are too large, or that the real one lacks, and can choose the wrong order."], "structure": {"cell": {"a": 4.364, "c": 16.306}, "sites": [["La", "4e", 0, 0, 0.1778], ["Sc", "4c", 0, 0.5, 0], ["Ge", "4e", 0, 0, 0.3814], ["H", "2a", 0, 0, 0]], "relaxed_in": "r²SCAN", "starting_structure": "a calculated one from the Alexandria database"}, "values": {"plasma_frequency_eV": 2.17, "rms_fermi_velocity_1e5_m_per_s": 2.87, "resistivity_times_mean_free_path_1e-16_ohm_m2": 32.1, "lowest_plasma_frequency_eV": 1.47, "highest_plasma_frequency_eV": 2.45, "resistivity_times_mean_free_path_along_best_axis_1e-16_ohm_m2": 25.8, "resistivity_times_mean_free_path_along_worst_axis_1e-16_ohm_m2": 63.1, "spin_polarisation_of_current_percent": 51}, "ground_state": {"method": "r²SCAN", "program": "dft", "energy_above_hull_meV_per_atom": 5, "magnetic_order": "ferromagnetic"}, "notes_on_the_results": {"notes": ["The plasma frequency is 2.45 eV in the ab plane and 1.47 along c, with a root mean square of 2.17.", "The resistivity times λ is 25.8 × 10⁻¹⁶ Ω m² in the ab plane and 63.1 along c, with a harmonic mean of 32.1.", "The mean plasma frequency is 1.89 eV for the majority spin and 1.08 eV for the minority spin, which add in squares. In these sums the two spins have 0.36 and 0.13 states per eV and atom, with root-mean-square velocities of 2.91 and 2.75 × 10⁵ m/s. With one relaxation time, the current's spin polarisation is 51%, in favour of the majority spin."]}, "run_times": {"this_property": ["r²SCAN single point with band energies, 5 runs (7 atoms, 576 k-points, spin-polarised): from 15 s (bands at 320 k-points) to 29 s (bands at 60 k-points) on 16 vCPUs (Intel Xeon), summing to 1.7 min.", "BoltzTraP2, band interpolation and Boltzmann transport, 3 runs (7 atoms, 9 bands): from 4 s (60 irreducible k-points) to 6 s (335 irreducible k-points) on 4 vCPUs (AMD EPYC), summing to 14 s.", "Together these used 28 vCPU-minutes."]}}